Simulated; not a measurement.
{"formula": "SrBi2Ta2O9", "space_group": "Cmc2_1", "property": "point defect", "of": {"defect": "W on Ta's site"}, "method": {"name": "r²SCAN supercell at one k-point, searched from several starting structures in PBEsol, relaxed in VASP, given its energies by single points in our DFT code, corrected for its size, and set against HSE06's band edges, with VASP's changes of energy in a larger supercell of 252 atoms", "program": "VASP 6.6.1 for the supercells' structures, with our DFT code for their energies, our DFT code for the band edges and the permittivity, our DFT code for the search for higher spins, and pydefect 0.10.1 for the correction", "known_error": "Twenty donors' levels were 0.15 eV from measured ones on average, but the seven deeper than 0.1 eV were 0.4 off and the worst 1.4; formation energies were 0.5 eV off for Schottky and Frenkel pairs, nearly all in halides, and a like calculation of neutral oxygen vacancies was 0.8 eV off; those tests had no larger supercell. All those tests but the oxygen vacancies' had VASP's energies for the supercells, and not our DFT code's. For those energies the cells weren't relaxed again in our DFT code, which would usually change the energies only slightly. A capture's relaxation and emission peak are more sensitive to that."}, "notes": ["Charges from +1 to −1 were calculated, in a supercell of 112 atoms whose images lie 11.1 Å apart. There, at one mean-value k-point, away from Γ, VASP relaxed 18 defect structures with PBEsol, and then, with r²SCAN, the best at each charge that the defect held. A relaxation stops, often at its first step in the second functional, once it is predicted to gain under 4 meV more in the first or 8 meV in the second, and that gain is counted. One that runs out of steps may have up to 50 meV left. The size correction (after Kumagai and Oba) uses a static permittivity of 66 to 86 by axis.", "Where W has a partly filled d or f shell, its levels are less sure, since r²SCAN misplaces such a shell.", "Only the nearest neighbours are listed, so longer bonds may be left out. In such a compound of Bi and Ta, HSE06's gap may be too wide as well as too narrow, and the levels' depths err with it. The edges' error also passes into the formation energies of charged states, and of those with a shallow or localised carrier."], "structure": {"cell": {"a": 25.136, "b": 5.553, "c": 5.558}, "sites": [["Sr", "4a", 0, 0.2479, 0], ["Bi", "8b", 0.1999, 0.2819, 0.0865], ["Ta", "8b", 0.0833, 0.2521, 0.4971], ["O", "4a", 0, 0.2068, 0.4828], ["O", "8b", 0.0675, 0.491, 0.7453], ["O", "8b", 0.0836, 0.0132, 0.2252], ["O", "8b", 0.1567, 0.317, 0.4772], ["O", "8b", 0.2502, 0.0203, 0.2954]], "relaxed_in": "r²SCAN", "starting_structure": "a measured one from the Crystallography Open Database"}, "values": {"host_band_gap_eV": 3.75, "stable_charges": [1, 0], "further_charges_may_be_stable": true, "transition_levels": [{"charges": "+1/0", "above_valence_band_eV": 3.06, "below_conduction_band_eV": 0.69, "kind": "electron localised at the defect"}], "formation_energy_with_fermi_level_at_valence_band_top_eV": {"+1": -2.35, "0": 0.71, "-1": 4.68}, "formation_energy_with_fermi_level_in_mid_gap_eV": -0.48, "growth_for_these_energies": {"favours_the_defect": "most", "chemical_potentials_from_elements_at_0_K_eV": {"W": -3.48, "Ta": -5.82}, "in_equilibrium_with": ["elemental Bi", "solid Bi₄Ta₂O₁₁ from the Materials Project", "solid BiTaO₄ from the Materials Project", "solid SrWO₄ from the Materials Project"]}, "unpaired_electrons": {"+1": 0, "0": 1}, "capture_of_a_carrier": {"charge_before": 0, "captures": "hole", "zero_phonon_line_eV": 3.06, "relaxation_energy_eV": 0.74, "mean_phonon_energy_meV": 87, "huang_rhys_factor": 8.6, "classical_barrier_to_nonradiative_capture_eV": 1.81, "emission_peak_if_radiative_eV": 2.32, "emission_width_at_300_K_eV": 0.62}}, "ground_state": {"method": "r²SCAN", "program": "our DFT code", "energy_above_hull_meV_per_atom": 0, "magnetic_order": "none"}, "notes_on_the_results": {"notes": ["Aligned by the mean electrostatic potential, HSE06's valence-band top lies 0.57 eV below r²SCAN's, and its conduction-band bottom 0.24 eV above r²SCAN's, whose gap is 2.93 eV with the supercell's settings. These values leave out spin–orbit coupling, which narrows the ground state's gap by 0.02 eV. Unless it is said below, a deep level stays put while those edges move, so its depth changes by that edge's shift.", "The formation energies and levels are from single points in our DFT code with r²SCAN, at the same k-point, on the structures that VASP relaxed: the perfect cell's and the defect's at charges of +1, 0 and −1, and also as the trapped electron distorts it. The elements' energies are our DFT code's too, as the chemical potentials are. The structures, the spins, the orbitals that decide which states count, the changes in the larger supercell and the relaxation that follows a capture are VASP's. So are r²SCAN's own gap and band edges above, and the energy by which the perfect crystal traps a carrier, which therefore compares only roughly with the energies here.", "With r²SCAN, VASP also relaxed the states that are stable or nearly so in a larger supercell, of 252 atoms whose images lie 15.1 Å apart, and corrected them likewise. That changed their energies by −0.01 eV at +1, +0.03 eV at 0, +0.05 eV at 0 with the electron trapped and 0.00 eV at −1. The results include those changes, while the structures, the relaxation that follows a capture and any other state's energy are the first cell's. Counting from the valence-band top, the first cell alone gave (+1/0) at 3.00 eV.", "At the level (+1/0) the electron is localised on a single W (one with 6 O neighbours). Its energy is taken from the orbital that it fills, in the distorted cell with that orbital empty, since r²SCAN would spread it out, and moves with the conduction-band bottom from r²SCAN to HSE06. It isn't known whether the defect can turn negative, since no starting structure put a second electron into the first one's distortion.", "At a charge of +1, it has 6 O at 1.81 to 2.03 Å, where Ta had 6 O at 1.88 to 2.11 Å. At a charge of 0 the defect has the localised electron. 62% of its orbital is on one W. The W's 6 bonds to O, of 1.81 to 2.03 Å, change by between −0.01 and +0.08 Å.", "Where a closed shell's last filled and first empty orbitals lay close in energy and were at least partly localised, our DFT code relaxed it in r²SCAN both without spin and as a triplet, in the first supercell. For the charge of −1, where they lay 0.25 eV apart, the triplet puts an electron into the conduction band, and so isn't counted as a state of the defect; its total energy is 0.09 eV higher than the closed shell's. With the true, wider gap the defect might hold such a triplet, so the spin at −1 is unsure in r²SCAN. The spins' order may differ in the larger supercell, where they weren't compared. No state with opposed spins and no net moment was sought.", "At a charge of 0 the defect can capture a hole from the valence-band top, which frees 3.06 eV. The atoms then move, by 1.8 amu^½ Å in mass-weighted distance, and give 0.74 eV to phonons, so the emission peaks at 2.32 eV. Of that relaxation, 0.29 eV is the correction for the cell's size, mostly for the ions' polarisation beyond it. The motion and its forces are only those within the cell. By the forces that set off that motion, the phonons' mean energy is 87 meV, and so the Huang–Rhys factor is 8.6. That makes the band 0.60 eV wide at half its height in the cold, and 0.62 eV at 300 K. The two states' parabolas cross 1.8 eV up, which is the classical barrier to capture without light. Any error in HSE06's gap passes into these energies. Stiff modes rule the phonons' mean energy, so the Huang–Rhys factor is a lower bound. The hole is taken from its band's edge, though by this method it first traps itself in this crystal, by 0.62 eV, which would lower the zero-phonon line by as much. In our tests in GaN, this method's emission peaks were 0.15 to 0.9 eV too low.", "O₂ is taken as no richer than at 1000 K and 1 bar, and all else is at 0 K. With the Fermi level less than 2.35 eV above the valence-band top its energy is below zero, so it would form until it had pushed the Fermi level back.", "The remaining notes are on the crystal's structure and ground state.", "Without spin–orbit coupling, a wide gap in r²SCAN of an oxide of Bi is typically within about 10% of the measured edge of absorption."]}, "run_times": {"this_property": ["Our DFT code, r²SCAN single point, 6 runs: from 13 s (28 atoms, 36 k-points) to 11 min (112 atoms, 1 k-point, spin-polarised) on 4 vCPUs, summing to 25 min.", "Our DFT code, HSE06 single point with band energies (28 atoms, 36 k-points, bands at 3 k-points): 3.7 min on 16 vCPUs (AMD EPYC).", "Our DFT code, r²SCAN single point with band energies (28 atoms, 72 k-points, bands at 4 k-points): 10 s on 16 vCPUs (AMD EPYC).", "Our DFT code, r²SCAN single point with band energies (28 atoms, 72 k-points, bands at 14 k-points): 71 s on 4 vCPUs (Intel Xeon).", "Our DFT code, r²SCAN DFPT Γ-point phonons, permittivity and Born charges with their ground state (28 atoms, 48 k-points, further k-points of its own for the field's response): 2.9 min on 16 vCPUs (AMD EPYC).", "pydefect, finite-size charge corrections, 30 runs: 2 to 7 s each on 4 vCPUs, summing to 80 s.", "Our DFT code, r²SCAN relaxation of a supercell's atoms, to compare its spins (112 atoms, 1 k-point, 5 steps): 13 min on 4 vCPUs (Intel Xeon).", "Our DFT code, r²SCAN relaxation of a supercell's atoms, to compare its spins (112 atoms, 1 k-point, spin-polarised, 7 steps): 10 min on 16 vCPUs (Intel Xeon).", "Its runs, timed or not, include those on the perfect crystal, and any on an element, but not those behind its hull of competing phases."]}}